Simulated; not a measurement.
{"series": "infrared bands: on hydroxylated α-Al₂O₃(0001), with 15.3 bridging OH per nm²: a precursor of Mo binds at O–H and loses Cl as HCl", "what_changes": "the rest of the precursor", "about": "These values are gathered from the members' own records, and the series may have further members that aren't given here. A pair of members is compared in the methods that have both. The methods disagree on it if two put it in opposite orders, each by more than any stated margin, and it's otherwise too close to tell if one is within that margin. Signs are counted likewise. A percentage is null where the mean size is within the margin. Agreement between methods doesn't show that they're right.", "quantities": [{"quantity": "the harmonic wavenumber of the mean O–H stretch of weakly hydrogen-bonded OH on two A, after the step, in cm⁻¹", "methods_and_checks": ["Plane-wave PAW DFT on slabs in VASP 6.6.1, with each method's force constants at its own minimum, for the atoms around the named group alone. In the quantity's name, M stands for an added group's central atom, A for one of the face's own atoms other than C, N, O or a chalcogen, and Hal for a halogen. A mean is over r²SCAN+rVV10's modes of that motion, by our code's assignment, whatever their phase or intensity, so neither it nor a highest mode need be where a member's band peaks. The other methods' modes are matched to those. Anharmonicity, which these values lack, lowers a stretch of H by about 4%, or more if it's hydrogen-bonded. Against 27 measured bands of groups on oxides and nitrides, mostly as powders or films, r²SCAN+rVV10's wavenumbers (with anharmonicity for stretches of H, and otherwise harmonic) are a median 1.5% off, or 27 cm⁻¹, with 11 too high. 25 are within 6%, and the worst is 9% off. Of 24 differences of 20 cm⁻¹ or more between like bands, 19 have the right sign, and their median error is 60%. 2 more measured bands couldn't be matched with a calculated one. 1 hadn't finished, and couldn't turn the verdict. That missed our marks, which were a median of 2.5%, nine in ten within 6%, four signs in five, and differences to 50%."], "members": [{"member": "MoCl₅", "note": "Here it's the mean O–H stretch of weakly hydrogen-bonded OH on two Al.", "r²SCAN+rVV10": 3723.0, "rev-vdW-DF2": 3580.0, "PBEsol": 3562.0}, {"member": "MoOCl₄", "note": "Here it's the mean O–H stretch of weakly hydrogen-bonded OH on two Al.", "r²SCAN+rVV10": 3707.0, "rev-vdW-DF2": 3558.0, "PBEsol": 3544.0}], "agreement": {"margin": 10.0, "all methods": {"on_each_member's_sign": {"agree": 2, "disagree": 0}, "on_each_pair's_order": {"agree": 1, "disagree": 0}}, "rev-vdW-DF2 against r²SCAN+rVV10": {"on_each_member's_sign": {"agree": 2, "disagree": 0}, "on_each_pair's_order": {"agree": 1, "disagree": 0}, "mean_difference": -146.0, "mean_absolute_difference_as_percent_of_the_mean_size": 3.9, "mean_absolute_difference_in_changes_between_members_as_percent_of_their_mean_size": 37.5}, "PBEsol against r²SCAN+rVV10": {"on_each_member's_sign": {"agree": 2, "disagree": 0}, "on_each_pair's_order": {"agree": 1, "disagree": 0}, "mean_difference": -162.0, "mean_absolute_difference_as_percent_of_the_mean_size": 4.4, "mean_absolute_difference_in_changes_between_members_as_percent_of_their_mean_size": 12.5}}}]}